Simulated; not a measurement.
{"formula": "FeS2", "space_group": "Pa-3", "property": "relaxed structure and ground state", "method": {"name": "r²SCAN+D4", "program": "dft", "in_general": "The crystal is relaxed with density functional theory in a plane-wave PAW code, using r²SCAN+D4, with spin. That is r²SCAN, a meta-GGA functional, with the D4 correction for dispersion forces. DFT starts from a learned potential's guess (PET-MAD or PET-OMat) where that lies near the starting structure, and from the starting structure too where the guess goes far. A few collinear magnetic orders are tried wherever a moment survives, and the relaxation keeps the starting symmetry unless such an order lowers it. All this is at 0 K, for perfectly ordered crystals, without zero-point energy, spin–orbit coupling or a Hubbard U. D4 adds an attraction between pairs of atoms, whose strength goes by their elements, their numbers of neighbours and their estimated charges, and a term for triples. For many elements the pairs' strength can change abruptly with the number of neighbours, which put steps of up to 40 meV per atom in the energies of their measured crystals as we scaled the cells. Such steps turned up with Be, Na, Mg, K, Ca, Cr, Mn, Fe, Co, Ni, Rb, Sr, Tc, Ru, Pd, In, Sn, Cs, Ba, Eu, Re, Os, Tl and Pb, though seldom with some of them. Smaller ones, of up to about 7 meV per atom, also turned up with some of the other elements, most often Mo and W."}, "notes": ["The dispersion term of r²SCAN+D4 can change abruptly with an atom's number of neighbours. As we scaled measured crystals' cells, this put steps of up to 39 meV per atom in the energies of some with Fe. We didn't check this crystal or its elements' references for such a step. One could make its cell and energy wrong."], "values": {"volume_Å3_per_atom": 13.0, "density_g_per_cm3": 5.11, "formation_energy_eV_per_atom": -0.564, "band_gap_eV": 0.89, "least_direct_gap_eV": 0.97, "magnetic_order": "none"}, "structure": {"cell": {"a": 5.383}, "sites": [["Fe", "4a", 0, 0, 0], ["S", "8c", 0.3848, 0.3848, 0.3848]], "relaxed_in": "r²SCAN+D4", "starting_structure": "a measured one from the Crystallography Open Database", "before_relaxation": {"space_group": "Pa-3", "cell": {"a": 5.418}, "sites": [["Fe", "4a", 0, 0, 0], ["S", "8c", 0.3848, 0.3848, 0.3848]]}}, "measured": ["Measured at 295 K: a = 5.418 Å (Zuñiga-Puelles et al., Dalton Transactions, 2019; COD 7700358). The relaxed volume is 1.9% smaller. In the measured cell, the relaxed fractional coordinates put every atom within 0.01 Å of its measured place."], "notes_on_the_results": {"notes": ["Relaxed FeS₂: space group Pa-3, 12 atoms in the primitive cell, 13.00 Å³ per atom, 5.11 g/cm³", "Neighbours: Fe has 6 S at 2.25 Å [FeS₆ octahedron, angles 86 to 94°]. S has 1 S at 2.15 Å and 3 Fe at 2.25 Å. The shortest Fe–Fe distance is 3.81 Å.", "Formation energy: −0.564 eV per atom, from ferromagnetic bcc Fe (space group Im-3m) and orthorhombic S₈ (space group Fddd).", "Magnetism: no moments. No lower state came from starting with parallel or opposed spins.", "Band gap (r²SCAN+D4): 0.89 eV, indirect, from a point near k = (0.45, 0, 0) to Γ. The least direct gap is 0.97 eV, at Γ. Here k is in the reciprocal axes of the conventional cell."]}, "run_times": {"this_calculation": ["r²SCAN+D4 single point, 7 runs (12 atoms): from 3 s (5×5×5 k-mesh, light settings) to 44 s (250 k-points, spin-polarised, light settings) on 4 vCPUs (Intel Xeon), summing to 2.4 min.", "r²SCAN+D4 single point, 4 runs (spin-polarised, light settings): from 24 s (24 atoms, 128 k-points) to 3.8 min (24 atoms, 5×5×5 k-mesh) on 16 vCPUs (Intel Xeon), summing to 6.5 min.", "r²SCAN+D4 relaxation (12 atoms, 128 k-points, 5 steps): 18 s on 4 vCPUs (Intel Xeon).", "r²SCAN+D4 relaxation, 2 runs (24 atoms, 5×5×5 k-mesh, spin-polarised, 8 steps): 1.9 to 3.4 min each on 16 vCPUs (Intel Xeon).", "r²SCAN+D4 single point with band energies, 3 runs (12 atoms, 128 k-points): from 8 s (bands at 7 k-points) to 28 s (bands at 59 k-points) on 4 vCPUs (Intel Xeon), summing to 49 s.", "Together these used 3.4 vCPU-hours."]}}